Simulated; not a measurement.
{"formula": "YTiAu4", "space_group": "P4/mmm", "property": "magnetic ground state among collinear orders", "method": {"name": "r²SCAN", "program": "dft", "known_error": "On metals with no moment on V to Ni or in an f shell in our tests, it told rightly whether a magnet has a net moment or is an antiferromagnet in 4 of 7, gave moments to 7 of 18 that have no magnetic order, and made weak magnets' moments several times too large. Its competing phases and elements may have used any of our builds. Put on one zero, their energies agreed within 0.13 meV per atom in nine of ten, but about one magnetic run in fifty ended in another state."}, "notes": ["The moments are spins alone, and a site's is that within a sphere whose radius is about 0.4 of its atom's shortest bond.", "The values with spin–orbit coupling rest on a further run, with no atom moved and the spins started along c. All the others leave it out.", "r²SCAN can give a metal moments that are too large, or that the real one lacks, and can choose the wrong order."], "caution": "Some of these results are doubtful; see the notes after them.", "structure": {"cell": {"a": 3.569, "c": 8.866}, "sites": [["Y", "1a", 0, 0, 0], ["Ti", "1d", 0.5, 0.5, 0.5], ["Au", "2g", 0, 0, 0.3443], ["Au", "2h", 0.5, 0.5, 0.1803]], "relaxed_in": "r²SCAN", "starting_structure": "a calculated one from the Alexandria database"}, "values": {"magnetic_order": "antiferromagnetic", "kind_of_order_is_decided_in_this_method": true, "net_moment_μB_per_formula_unit": 0.0, "site_moments_μB": {"Ti": [0.62, -0.62]}, "with_spin_orbit": {"sizes_of_spin_moments_μB": {"Ti": 0.56}}, "without_it_on_the_same_k_points": {"sizes_of_spin_moments_μB": {"Ti": 0.62}}, "list_of_orders": [{"order": "parallel spins", "energy_meV_per_magnetic_atom": 0}, {"order": "the ground state's order (spins opposed in none of the Ti–Ti pairs at 3.57 Å, none at 5.05 Å and all at 8.87 Å)", "energy_meV_per_magnetic_atom": 0.2}, {"order": "spins opposed in 1/4 of the Ti–Ti pairs at 3.57 Å, half at 5.05 Å and none at 8.87 Å", "energy_meV_per_magnetic_atom": 16.7}, {"order": "spins opposed in half of the Ti–Ti pairs at 3.57 Å, all at 5.05 Å and all at 8.87 Å", "energy_meV_per_magnetic_atom": 20}]}, "ground_state": {"method": "r²SCAN", "program": "dft", "energy_above_hull_meV_per_atom": 46}, "notes_on_the_results": {"notes": ["By their coarse meshes of k-points, the list's energies can be several meV off.", "Spins are parallel out to 7.98 Å, and opposed in all of the Ti–Ti pairs at 8.87 Å and in all at 9.56 Å. The spins form alternating (001) layers, 8.9 Å apart.", "This is the lowest state found from nine collinear starts. The list's distances and energies, per Ti, are from rougher runs with fewer k-points, on the structure relaxed from parallel spins. With the full k-points, and relaxed only where that promised a gain, this state lies 4.0 meV per Ti below parallel spins. Relaxing this order promised next to no gain, so its structure is the one to which the parallel start relaxed. The list leaves out further states, from +22 up."]}}